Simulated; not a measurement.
{"material": "AlN with Gd on 33.3% of the cation sites, as a (0001) film at -3% biaxial strain", "series": ["AlN with 16 X on cation sites, in a cell of 48 formula units, as a film at -3% strain: the element X changes", "AlN with n Gd on cation sites, in a cell of 48 formula units, as a film at -3% strain: the number n changes", "AlN with 16 Gd on cation sites, in a cell of 48 formula units, as a film: the strain changes"], "method": "Plane-wave PAW DFT in our DFT code, with static nuclei, in a neutral periodic cell of 48 formula units, Al32Gd16N48. Structures were searched with the learned potential PET-MAD, which also proposed the steps, and relaxed on r²SCAN+rVV10's forces at the k-point (¼, ¼, ¼). Values in r²SCAN, PBEsol and LDA are each relaxed again in that functional, on its own lattice, and HSE06's are single points on the r²SCAN+rVV10 structures. Energies, gaps and charges are taken on four k-points that include Γ, after a search for lower electronic states, which also tries spin in the main method, and in the others if the gap is narrow. A gap is between the last filled and the first empty level there, a defect's included. The smooth cutoff is centred at 570 eV, or 510 eV in HSE06. The film is a bulk cell with no surfaces, whose plane is held at this strain from the same composition's stress-free wurtzite phase (positive is tensile). Its height is free. The cations are in one fixed quasi-random arrangement. The 4f shell of Gd is held in the core. Coordinations are Hoppe's effective ones, with their weighted bond lengths. The dopants' and vacancies' sites aren't searched again in the reversed state, so it can differ in energy. Uniform reversal is a climbing elastic band on which the columns of atoms along c are held in step. The atoms are otherwise free. A barrier is its top over the starting state. That top wasn't tested for a second unstable direction, so a lower way may lie beside it. The polarisation is half the charge that a reversal moves along c, by Berry phases. Those phases, and the images' and the reversed state's energies, are at (¼, ¼, ¼). The steepest slope is the field along c at which the band's own path would run downhill throughout. Nothing is relaxed in a field, so it only estimates the intrinsic coercive field. Real films switch by nuclei and moving walls, at lower fields. The free path holds no atoms, and its barrier depends on the cell's size. It was searched with PET-MAD, on which its way between the saddles rests. The other methods have only the saddle that is highest in the main one.", "known_errors": ["The checks against measurements give mean differences, for r²SCAN+rVV10 unless another method is named. Our marks were set beforehand. A value's is in brackets, and changes between compositions or stresses have to be within 50% of their size, with 80% going the right way.", "The polarisation, against the remanent one of AlScN, AlBN, AlYN, AlGdN, GaScN and ZnMgO films: 7% off on 15 values (mark 10%); the changes are 37% off; 6 of 6 go the right way. This met our marks.", "The steepest slope of a uniform reversal's energy against its polarisation, in stress-free cells, against alloy films' coercive fields: 4.0 times as large on 9 values (mark 50%). This missed our marks. In clamped AlScN it's 6 times. Films switch by nuclei and moving walls.", "That slope's relative changes, against those of coercive fields: the changes are 39% off; 12 of 14 go the right way. This met our marks.", "Barriers have no measured values. Other dopants weren't checked, nor the effects of vacancies.", "VASP's r²SCAN+rVV10 differs by 1% on 6 barriers (of 228 meV per formula unit on average).", "In undoped crystals, on 24 barriers (of 409 meV per formula unit on average), the differences from the RPA are 3% for r²SCAN+rVV10, 4% for r²SCAN, 8% for PBEsol, 4% for LDA and 2% for HSE06.", "The free path is searched twice, the second time harder, and the lower sound one is kept. ", "Our DFT code warns that the Berry phases' mesh is coarse, but 2×2×4 k-points changed 7 polarisations by 0.2% at most.", "Another quasi-random arrangement of the dopants changed 12 uniform barriers by 4% on average, and 19 meV per formula unit at most."], "doubts": ["Some of these results are doubtful; see the notes after them."], "starting_state": {"r²SCAN+rVV10": {"a_A": 3.249, "c_A": 5.391, "c_over_a": 1.659, "mean_u": 0.3764, "least_and_most_buckling_of_a_column_A": [0.37, 0.9], "volume_per_cation_site_A3": 24.64, "by_element": {"Al": {"coordination": 3.9, "bond_A": 1.903, "bader_charge_e": 2.48}, "Gd": {"coordination": 4.0, "bond_A": 2.241, "bader_charge_e": 1.84}, "N": {"coordination": 3.3, "bond_A": 1.944, "bader_charge_e": -2.27}}, "mean_stress_in_the_plane_GPa": -7.8}, "gap_eV": {"r²SCAN+rVV10": 3.08, "HSE06": 3.78}}, "uniform_reversal": {"by the layered hexagonal structure": {"motion": "Each buckled layer flattens, and buckles the other way.", "barrier_meV_per_formula_unit": {"r²SCAN+rVV10": 471.7, "r²SCAN": 454.9, "PBEsol": 457.4, "LDA": 477.4, "HSE06": 452.9}, "polarisation_uC_per_cm2": {"r²SCAN+rVV10": 124.4, "r²SCAN": 123.7, "PBEsol": 123.5, "LDA": 125.7}, "reversed_state's_energy_meV_per_formula_unit": {"r²SCAN+rVV10": 7.4, "r²SCAN": 7.4, "PBEsol": 6.3, "LDA": 6.5}, "no_field": "In r²SCAN+rVV10, r²SCAN, PBEsol and LDA the band takes another way, or is too irregular for one.", "r²SCAN+rVV10": {"anions'_mean_travel_against_the_cations_A": 1.327, "effective_charge_of_an_anion_over_that_travel_e": -2.88, "images": {"charge_switched_uC_per_cm2": [0.0, 0.2, 0.5, 1.5, 6.3, 17.4, 32.8, 50.0, 66.3, 79.3, 93.3, 101.0, 107.9, 117.6, 125.5, 131.2, 133.3, 150.8, 171.4, 192.3, 211.3, 227.8, 240.5, 246.5, 248.3, 248.7, 248.7], "energy_meV_per_formula_unit": [0.0, 3.6, 19.8, 56.2, 120.4, 216.1, 319.1, 400.8, 440.5, 447.7, 438.9, 445.1, 453.6, 467.3, 471.2, 471.8, 471.7, 467.6, 446.4, 387.4, 294.5, 189.0, 98.6, 45.2, 20.6, 10.7, 7.4], "largest_force_left_eV_per_A": 0.07}}, "top": {"r²SCAN+rVV10": {"a_A": 3.249, "c_A": 5.826, "c_over_a": 1.793, "mean_u": 0.5068, "least_and_most_buckling_of_a_column_A": [-0.09, 0.01], "volume_per_cation_site_A3": 26.63, "by_element": {"Al": {"coordination": 3.3, "bond_A": 1.839, "bader_charge_e": 2.46}, "Gd": {"coordination": 3.9, "bond_A": 2.258, "bader_charge_e": 1.88}, "N": {"coordination": 2.7, "bond_A": 1.873, "bader_charge_e": -2.27}}, "mean_stress_in_the_plane_GPa": -9.2}, "gap_eV": {"r²SCAN+rVV10": 1.55, "HSE06": 2.17}}}}, "lowest_free_path_found": {"search": "PET-MAD relaxed 10 paths, towards 1 reversed state. The one that was kept, by its r²SCAN+rVV10 top, began as the route by the layered hexagonal structure, taken by single columns. It has 12 high summits in PET-MAD, of which r²SCAN+rVV10 refined 5.", "barrier_meV_per_formula_unit": {"r²SCAN+rVV10": 17.6, "r²SCAN": 12.6, "PBEsol": 19.8, "LDA": 22.3, "HSE06": 8.5}, "PET-MAD": {"deepest_well_on_the_way_under_both_polar_states_meV_per_formula_unit": 21}, "r²SCAN+rVV10": {"barrier_eV_per_cell": 0.84, "barrier_over_the_lowest_uniform_one": 0.04, "columns_at_the_top": {"under a fifth of the way": 17, "on their way": 1, "over four fifths of the way": 6}}, "top": {"r²SCAN+rVV10": {"a_A": 3.249, "c_A": 5.505, "c_over_a": 1.694, "mean_u": 0.4457, "least_and_most_buckling_of_a_column_A": [-0.83, 0.97], "volume_per_cation_site_A3": 25.17, "by_element": {"Al": {"coordination": 3.9, "bond_A": 1.895, "bader_charge_e": 2.48}, "Gd": {"coordination": 4.0, "bond_A": 2.251, "bader_charge_e": 1.86}, "N": {"coordination": 3.2, "bond_A": 1.934, "bader_charge_e": -2.28}}, "mean_stress_in_the_plane_GPa": -7.2}, "gap_eV": {"r²SCAN+rVV10": 2.97, "HSE06": 3.68}}}, "changes": {"from": "AlN with Gd on 33.3% of the cation sites, as a (0001) film at 0% biaxial strain", "the barrier to uniform reversal by the layered hexagonal structure, in meV per formula unit": {"r²SCAN+rVV10": 97.3, "r²SCAN": 86.4, "PBEsol": 115.8, "LDA": 122.3, "HSE06": 84.5, "methods_agree_on_the_sign": "yes"}, "the barrier on the lowest free path found, in meV per formula unit": {"r²SCAN+rVV10": -8.0, "r²SCAN": -8.8, "PBEsol": -7.1, "LDA": -7.4, "HSE06": -9.9, "methods_agree_on_the_sign": "yes"}, "the polarisation that reverses by the layered hexagonal structure, in μC/cm²": {"r²SCAN+rVV10": 16.0, "r²SCAN": 15.5, "PBEsol": 16.4, "LDA": 16.9, "methods_agree_on_the_sign": "yes"}}, "r²SCAN+rVV10_structure_at_the_top_by_the_layered_hexagonal_structure": {"cell_A": [[9.748, 0.0, 0.0], [0.0, 11.256, 0.0], [0.0, 0.0, 11.651]], "fractional_positions": {"Al": "0.0011 0.0566 0.9694; 0.1854 0.2569 0.9877; 0.9947 0.1554 0.3121; 0.9897 0.9925 0.4779; 0.1571 0.2586 0.4823; 0.9883 0.1656 0.6584; 0.1427 0.4200 0.7011; 0.0046 0.6972 0.1398; 0.1512 0.9113 0.2826; 0.9635 0.4933 0.4344; 0.9831 0.6674 0.7331; 0.1620 0.9123 0.6602; 0.3327 0.1594 0.2492; 0.4996 0.3990 0.2532; 0.5046 0.2503 0.4767; 0.3504 0.5105 0.9702; 0.5236 0.7342 0.9855; 0.5243 0.9173 0.2741; 0.5150 0.7406 0.4309; 0.5079 0.9018 0.6573; 0.8347 0.2232 0.9355; 0.6755 0.1568 0.3029; 0.6793 0.9876 0.4997; 0.8254 0.2561 0.4975; 0.6766 0.1535 0.6757; 0.8385 0.4086 0.7400; 0.6739 0.5040 0.9062; 0.8362 0.9368 0.2245; 0.6761 0.4990 0.4958; 0.8187 0.7414 0.4452; 0.6883 0.6755 0.7157; 0.8436 0.9099 0.6683", "Gd": "0.1406 0.4066 0.2346; 0.0056 0.4948 0.9586; 0.1757 0.7815 0.9095; 0.1432 0.7227 0.4886; 0.3350 0.9779 0.0340; 0.4950 0.2918 0.0489; 0.3413 0.0196 0.4528; 0.3125 0.1457 0.7411; 0.5033 0.3935 0.7155; 0.3406 0.6656 0.2120; 0.3366 0.4828 0.4740; 0.3509 0.6745 0.7239; 0.6114 0.0595 0.9034; 0.8188 0.3544 0.1372; 0.8182 0.8181 0.9540; 0.7130 0.6371 0.2030", "N": "0.9899 0.9941 0.2955; 0.1692 0.2139 0.2887; 0.9925 0.1648 0.4812; 0.1222 0.4142 0.4379; 0.0041 0.0024 0.6605; 0.1284 0.2628 0.6911; 0.0097 0.2157 0.9975; 0.2126 0.4130 0.0067; 0.9578 0.5297 0.1633; 0.1534 0.7713 0.2089; 0.9585 0.6486 0.4196; 0.1562 0.9169 0.4724; 0.9954 0.5072 0.7414; 0.1336 0.7529 0.6918; 0.0030 0.6907 0.9680; 0.1240 0.9463 0.9796; 0.3405 0.9934 0.2630; 0.4975 0.2355 0.2799; 0.3327 0.2067 0.5245; 0.5387 0.3984 0.5306; 0.3358 0.9434 0.7257; 0.5270 0.1970 0.7476; 0.3342 0.1610 0.9730; 0.5056 0.4428 0.9355; 0.3438 0.4737 0.2694; 0.5295 0.7592 0.2574; 0.3508 0.6729 0.4514; 0.5245 0.9041 0.4662; 0.3048 0.4901 0.6812; 0.5402 0.7463 0.6664; 0.3516 0.6697 0.9876; 0.5335 0.8910 0.9744; 0.6720 0.0066 0.2456; 0.8386 0.2302 0.2757; 0.6643 0.1543 0.4691; 0.8235 0.4131 0.4825; 0.6732 0.9910 0.6638; 0.8245 0.2515 0.6639; 0.6793 0.2093 0.0161; 0.8172 0.3873 0.9026; 0.6324 0.4514 0.1711; 0.8513 0.7945 0.1598; 0.6681 0.6498 0.4461; 0.8366 0.8934 0.5000; 0.6907 0.5173 0.7367; 0.8372 0.7662 0.7474; 0.6811 0.6516 0.9776; 0.8371 0.0401 0.9024"}}, "notes_on_the_results": {"doubts": ["In PET-MAD the free path passes through a structure 21 meV per formula unit below both polar states. The barrier that is given counts from the start, and the climb out of that structure is larger.", "On the free path HSE06 has only a point at the r²SCAN+rVV10 top, and is much lower there. Its own top may lie elsewhere on that path and be higher."]}, "run_times": ["one route's r²SCAN+rVV10 relaxations and elastic bands in our DFT code, with starts and steps from PET-MAD (96 atoms): 3,442 s on 8 vCPUs (AMD EPYC).", "a search for paths with PET-MAD, and its r²SCAN+rVV10 saddles in our DFT code, 2 runs (96 atoms): 1,917 to 9,101 s each on 16 vCPUs (AMD EPYC, Intel Xeon).", "r²SCAN+rVV10 single points in our DFT code, with a search for lower electronic states and Bader charges (96 atoms): 1,072 s on 8 vCPUs (Intel Xeon).", "the phases, bands and saddle relaxed again in r²SCAN, in our DFT code, with steps from PET-MAD (96 atoms): 1,562 s on 8 vCPUs (Intel Xeon).", "r²SCAN single points in our DFT code, with a search for lower electronic states (96 atoms): 460 s on 8 vCPUs (Intel Xeon).", "the phases, bands and saddle relaxed again in PBEsol, in our DFT code, with steps from PET-MAD (96 atoms): 1,445 s on 8 vCPUs (Intel Xeon).", "PBEsol single points in our DFT code, with a search for lower electronic states (96 atoms): 184 s on 8 vCPUs (Intel Xeon).", "the phases, bands and saddle relaxed again in LDA, in our DFT code, with steps from PET-MAD (96 atoms): 1,410 s on 8 vCPUs (Intel Xeon).", "LDA single points in our DFT code, with a search for lower electronic states (96 atoms): 338 s on 8 vCPUs (Intel Xeon).", "HSE06 single points in our DFT code, with a search for lower electronic states (96 atoms): 1,991 s on 16 vCPUs (Intel Xeon).", "r²SCAN+rVV10 single points in our DFT code, with a search for lower electronic states and Berry phases (96 atoms): 1,769 s on 8 vCPUs (Intel Xeon).", "r²SCAN single points in our DFT code, with a search for lower electronic states and Berry phases (96 atoms): 1,206 s on 8 vCPUs (Intel Xeon).", "PBEsol single points in our DFT code, with a search for lower electronic states and Berry phases (96 atoms): 696 s on 8 vCPUs (Intel Xeon).", "LDA single points in our DFT code, with a search for lower electronic states and Berry phases (96 atoms): 1,702 s on 8 vCPUs (Intel Xeon)."]}